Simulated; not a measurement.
{"formula": "GaAlSb2", "space_group": "P-4m2", "property": "a dopant's or impurity's charge states, levels and formation energy", "of": {"defect": "Cr on Al's site"}, "series": ["Guests on Al's site in GaAlSb2 (P-4m2)", "Cr on Al's site in different crystals"], "results": {"r²SCAN+rVV10": {"method": {"name": "r²SCAN+rVV10 supercell at one k-point, searched from several starting structures in PBEsol, corrected for its size, and set against HSE06's band edges, with the energies of the states that are stable or nearly so from a larger supercell of 96 atoms at four k-points", "program": "VASP 6.6.1 for the supercells and the alignment of the band edges, and our DFT code for the host's permittivities, gap in HSE06 and competing phases, with our own scripts for the search, the relaxations and the size correction", "known_error": "As it's run here, against 45 measured levels of 3d metals on a site (19 in Si or Ge), this method was 0.21 eV off on average, or 17% of the gap (101% at worst), and mostly too high, where guessing mid-gap is 24% off. Any that it didn't find in the gap (8) count as at its edge. That missed our pass mark, since it often mistook the change from one guest to another. As it's run here, 30 levels of 3d metals were 0.19 eV from measured ones on average, or 22% of their mean depth, and mostly too high. Any that it didn't find in the gap (1) count as at its edge. The tests of the method as it's run here weren't blind: the calculation, and our rules for which values count, were refined after results on those cases had been seen, though nothing was fitted to them. With earlier builds and no larger supercell, a blind test passed our mark on 28 levels of Ti to Cu, nearly all in tetrahedral semiconductors, whose depths were 0.18 eV from measured ones on average (21% of the mean depth), though both in gaps of over 3.5 eV were 0.8 eV too high. Formation energies were checked only for 8 interstitial 3d metals in Si, and were 0.43 eV (16%) from measured ones on average, and mostly too low.", "formation_energies": "They are VASP's, all raised by 0.04 eV, which is our DFT code's difference from it on single points at a charge of 0, each with its own elements. That is because VASP's PAW files here are lighter."}, "values": {"host_band_gap_in_HSE06_eV": 1.09, "stable_charges": [0, -1, -2], "further_charges_may_be_stable": true, "transition_levels": [{"charges": "0/-1", "above_valence_band_eV": 0.6, "below_conduction_band_eV": 0.49}, {"charges": "-1/-2", "above_valence_band_eV": 1.09, "below_conduction_band_eV": 0.01}], "formation_energy_with_fermi_level_at_valence_band_top_eV": {"0": 1.6, "-1": 2.2, "-2": 3.28}, "formation_energy_with_fermi_level_in_mid_gap_eV": 1.6, "growth_for_these_energies": {"favours_the_defect": "most", "chemical_potentials_from_elements_at_0_K_eV": {"Cr": -0.13, "Al": -0.31}, "in_equilibrium_with": ["solid CrSb from the Materials Project", "solid AlSb from the Materials Project"]}, "unpaired_electrons": {"0": 3, "-1": 4, "-2": 5}, "capture_of_a_carrier": {"check_of_the_relaxation_energy": {"method": "r²SCAN+rVV10 in VASP, on its own structures, corrected for each cell's size", "in_the_first_supercell_at_one_k_point_eV": 0.08, "in_96_atoms_with_four_k_points_eV": 0.08}, "charge_before": -1, "captures": "hole", "zero_phonon_line_eV": 0.6, "relaxation_energy_eV": 0.08, "mean_phonon_energy_meV": null, "huang_rhys_factor": null, "classical_barrier_to_nonradiative_capture_eV": null, "emission_peak_if_radiative_eV": 0.52, "emission_width_at_300_K_eV": 0.15}}, "bader_charges": {"method": "Bader's partition of r²SCAN+rVV10's density in our DFT code, on VASP's structures and spins, in units of e. They are usually much smaller than formal charges.", "by_the_cell's_charge": {"0": {"guest": 0.78, "atom_that_it_replaces": 1.84, "nearest_neighbours": [{"element": "Sb", "count": 4, "mean_charge": -0.85, "in_the_perfect_crystal": -1.12}]}, "−1": {"guest": 0.72, "atom_that_it_replaces": 1.84, "nearest_neighbours": [{"element": "Sb", "count": 4, "mean_charge": -0.9, "in_the_perfect_crystal": -1.12}]}, "−2": {"guest": 0.6, "atom_that_it_replaces": 1.84, "nearest_neighbours": [{"element": "Sb", "count": 4, "mean_charge": -0.93, "in_the_perfect_crystal": -1.12}]}}}, "second_code": {"method": "Our DFT code repeated the stable states in r²SCAN+rVV10 as single points on VASP's structures and spins, with its own PAW files and its own energies of the elements. It then searched each for a lower electronic state, with the spin free and the atoms held. The structures, the band edges, any change in a larger supercell and any hydrogen-like estimate are taken from the first calculation, so those aren't checked.", "levels_above_valence_band": {"(0/−1)": {"VASP_eV": 0.6, "dft_eV": 0.61, "difference_as_percent_of_the_gap": 0.9}, "(−1/−2)": {"VASP_eV": 1.09, "dft_eV": 1.1, "difference_as_percent_of_the_gap": 1.7}}, "formation_energy_from_the_elements_in_mid_gap": {"VASP_eV": 1.74, "dft_eV": 1.77, "difference_as_percent": 2.1}, "search_by_charge": {"0": "It found no state more than 0.05 eV lower.", "−1": "It found no state more than 0.05 eV lower.", "−2": "It found no state more than 0.05 eV lower."}}}, "HSE06": {"method": {"name": "HSE06 supercell at one k-point, with the atoms relaxed from where r²SCAN+rVV10 left them after a search in PBEsol, and corrected for its size, with r²SCAN+rVV10's changes of energy in a larger supercell of 96 atoms at four k-points", "program": "Our DFT code, after the semilocal runs in VASP 6.6.1, with our own scripts for the search, the relaxations and the size correction", "known_error": "As it's run here, against 45 measured levels of 3d metals on a site (19 in Si or Ge), this method was 0.18 eV off on average, or 16% of the gap (101% at worst), where guessing mid-gap is 24% off. Any that it didn't find in the gap (7) count as at its edge. That missed our pass mark, since it often mistook the change from one guest to another. As it's run here, 30 levels of 3d metals were 0.18 eV from measured ones on average, or 21% of their mean depth. Any that it didn't find in the gap (5) count as at its edge. The tests of the method as it's run here weren't blind: the calculation, and our rules for which values count, were refined after results on those cases had been seen, though nothing was fitted to them."}, "values": {"host_band_gap_eV": 1.09, "stable_charges": [1, 0, -1, -2], "transition_levels": [{"charges": "+1/0", "above_valence_band_eV": 0.02, "below_conduction_band_eV": 1.07}, {"charges": "0/-1", "above_valence_band_eV": 0.39, "below_conduction_band_eV": 0.7}, {"charges": "-1/-2", "above_valence_band_eV": 1.04, "below_conduction_band_eV": 0.05}], "capture_of_a_carrier": {"check_of_the_relaxation_energy": {"method": "r²SCAN+rVV10 in VASP, on its own structures, corrected for each cell's size", "in_the_first_supercell_at_one_k_point_eV": 0.12, "in_96_atoms_with_four_k_points_eV": 0.08}, "charge_before": 0, "captures": "electron", "zero_phonon_line_eV": 0.7, "relaxation_energy_eV": 0.14, "mean_phonon_energy_meV": 17, "huang_rhys_factor": 7.9, "classical_barrier_to_nonradiative_capture_eV": 0.59, "emission_peak_if_radiative_eV": 0.57, "emission_width_at_300_K_eV": 0.2}}}, "DD-RSH-CAM": {"method": {"name": "DD-RSH-CAM supercell at one k-point, with the atoms relaxed from where r²SCAN+rVV10 left them after a search in PBEsol, and corrected for its size, with r²SCAN+rVV10's changes of energy in a larger supercell of 96 atoms at four k-points", "program": "Our DFT code, after the semilocal runs in VASP 6.6.1, with our own scripts for the search, the relaxations and the size correction", "known_error": "As it's run here, against 42 measured levels of 3d metals on a site (19 in Si or Ge), this method was 0.23 eV off on average, or 19% of the gap (89% at worst), where guessing mid-gap is 24% off. Any that it didn't find in the gap (7) count as at its edge. That missed our pass mark, since it often mistook the change from one guest to another. It gave no value for 3 more. As it's run here, 27 levels of 3d metals were 0.44 eV from measured ones on average, or 51% of their mean depth. We count that as a miss. Any that it didn't find in the gap (7) count as at its edge. It gave no value for 3 more, which may be the harder ones. The tests of the method as it's run here weren't blind: the calculation, and our rules for which values count, were refined after results on those cases had been seen, though nothing was fitted to them."}, "values": {"host_band_gap_eV": 1.16, "stable_charges": [0, -1], "transition_levels": [{"charges": "0/-1", "above_valence_band_eV": 0.29, "below_conduction_band_eV": 0.87, "doubt": "Its hole may be widely spread, which in so small a cell makes it too deep"}]}}}, "agreement": "The functionals r²SCAN+rVV10, HSE06 and DD-RSH-CAM agree that this defect can turn negative (an acceptor level), but not on whether it can also turn positive (a donor level): in r²SCAN+rVV10 it is stable at a charge of 0, −1 and −2; in HSE06 at +1, 0, −1 and −2; in DD-RSH-CAM at 0 and −1. A level counts here however deep it is, and needn't dope the crystal. In r²SCAN+rVV10 a state at a disputed charge isn't counted, so that difference may not be real. Further charges may be stable in r²SCAN+rVV10. Of the levels that can be compared, (0/−1) differs most: r²SCAN+rVV10, HSE06 and DD-RSH-CAM put it 55%, 36% and 25% of the way up their gaps, and differ by 30% of the gap. These results aren't independent: the hybrids start from r²SCAN+rVV10's structures and spins, or from each other's, and try no other charge, and r²SCAN+rVV10 takes HSE06's band edges.", "formation_energy_from_the_elements_in_mid_gap": {"about": "The guest comes from its element at 0 K, and any atom that it replaces returns to its own, so no compound limits their chemical potentials. The Fermi level is in the middle of HSE06's gap, and each method has its own lowest charge there. The elements have r²SCAN's structures and magnetic orders in each method, but for weak moments and moves worth under 0.05 eV, and any change that r²SCAN found in a larger supercell is added in each. Unless it's noted otherwise, the r²SCAN and rev-vdW-DF2 values are VASP's, shifted by our DFT code's difference from it on single points in r²SCAN. The HSE06 value comes from the same code and supercells as its levels, with no dispersion forces. The rev-vdW-DF2 value comes from single points in VASP on r²SCAN's structures and spins, at each charge within 0.5 eV of the lowest in r²SCAN. HSE06's and rev-vdW-DF2's formation energies haven't been checked against measurements. The charge in mid-gap is 0 in r²SCAN+rVV10, −1 in HSE06, 0 in rev-vdW-DF2. HSE06's value rests on elemental Cr, and a hybrid is poorly suited to a magnetic metal.", "r²SCAN+rVV10": {"program": "VASP, shifted towards our DFT code", "charge": 0, "energy_eV": 1.77}, "HSE06": {"program": "our DFT code", "charge": -1, "energy_eV": 1.53, "by_charge_with_fermi_level_at_valence_band_top_eV": {"+1": 1.67, "0": 1.69, "−1": 2.08, "−2": 3.12}}, "rev-vdW-DF2": {"program": "VASP, shifted towards our DFT code", "charge": 0, "energy_eV": 2.06}, "agreement": {"on_the_sign": "they agree", "spread_eV": 0.53, "spread_as_percent_of_the_mean_size": 30}}, "explaining_quantities": {"about": "These are for the first supercell, and the charges that came out stable, except those whose energy is only an estimate. Each functional relaxes from the last one's structure, and stops once it's predicted to gain under 8 meV more (16 in r²SCAN, after its first step), so distances may be a few hundredths of an Å off its own minimum, or still the last one's. One k-point can split bonds that should be equal, by as much as 6% for a soft centre in a narrow gap, and so a splitting of that size doesn't show a real distortion. A guest's move off its site may be false too. Orbitals are Kohn–Sham ones at the supercell's one k-point, which misses the band edges, and count from that functional's own valence-band top with no correction for the cell's charge, so they aren't transition levels. The nearest atoms needn't all be bonded.", "host_band_edges_on_r²SCAN+rVV10's_structure_with_the_mean_potentials_aligned": {"r²SCAN+rVV10": {"valence_band_top_eV": 0.0, "conduction_band_bottom_eV": 0.73}, "HSE06": {"valence_band_top_eV": -0.23, "conduction_band_bottom_eV": 0.86}}, "host_static_permittivity_in_r²SCAN_principal_values": [13.6, 13.6, 13.6], "r²SCAN+rVV10": {"moments_and_shares": "within VASP's atomic spheres", "nearest_atoms_of_the_replaced_atom_Å": {"Sb": [2.66, 2.66, 2.66, 2.66]}, "by_charge": {"0": {"nearest_atoms_Å": {"Sb": [2.64, 2.64, 2.66, 2.66]}, "guest_off_its_site_Å": 0.08, "largest_move_of_a_host_atom_Å": 0.11, "the_cell's_moment_μB": 3, "moment_on_the_guest_μB": 3.21, "highest_filled_orbital": {"eV": -0.08, "percent_on_the_guest": 43}, "lowest_empty_orbital": {"eV": 0.37, "percent_on_the_guest": 49}}, "-1": {"nearest_atoms_Å": {"Sb": [2.65, 2.66, 2.66, 2.66]}, "guest_off_its_site_Å": 0.04, "largest_move_of_a_host_atom_Å": 0.08, "the_cell's_moment_μB": 4, "moment_on_the_guest_μB": 3.39, "highest_filled_orbital": {"eV": 0.28, "percent_on_the_guest": 52}, "lowest_empty_orbital": {"eV": 0.69, "percent_on_the_guest": 50}}, "-2": {"nearest_atoms_Å": {"Sb": [2.65, 2.65, 2.66, 2.65]}, "guest_off_its_site_Å": 0.01, "largest_move_of_a_host_atom_Å": 0.08, "the_cell's_moment_μB": 5, "moment_on_the_guest_μB": 3.54, "highest_filled_orbital": {"eV": 0.71, "percent_on_the_guest": 55}, "lowest_empty_orbital": {"eV": 1.49, "percent_on_the_guest": 3}}}}, "HSE06": {"moments_and_shares": "Hirshfeld's and Voronoi's, in our DFT code", "nearest_atoms_of_the_replaced_atom_Å": {"Sb": [2.65, 2.65, 2.66, 2.66]}, "by_charge": {"+1": {"nearest_atoms_Å": {"Sb": [2.67, 2.67, 2.67, 2.68]}, "guest_off_its_site_Å": 0.09, "largest_move_of_a_host_atom_Å": 0.07, "the_cell's_moment_μB": 2, "moment_on_the_guest_μB": 3.57, "highest_filled_orbital": {"eV": -0.24, "percent_on_the_guest": 3}, "lowest_empty_orbital": {"eV": 0.4, "percent_on_the_guest": 28}}, "0": {"nearest_atoms_Å": {"Sb": [2.66, 2.66, 2.68, 2.69]}, "guest_off_its_site_Å": 0.09, "largest_move_of_a_host_atom_Å": 0.12, "the_cell's_moment_μB": 3, "moment_on_the_guest_μB": 3.7, "highest_filled_orbital": {"eV": -0.2, "percent_on_the_guest": 3}, "lowest_empty_orbital": {"eV": 0.67, "percent_on_the_guest": 27}}, "-1": {"nearest_atoms_Å": {"Sb": [2.67, 2.67, 2.69, 2.7]}, "guest_off_its_site_Å": 0.03, "largest_move_of_a_host_atom_Å": 0.08, "the_cell's_moment_μB": 4, "moment_on_the_guest_μB": 3.89, "highest_filled_orbital": {"eV": 0.02, "percent_on_the_guest": 23}, "lowest_empty_orbital": {"eV": 1.14, "percent_on_the_guest": 44}}, "-2": {"nearest_atoms_Å": {"Sb": [2.67, 2.67, 2.67, 2.67]}, "guest_off_its_site_Å": 0.01, "largest_move_of_a_host_atom_Å": 0.07, "the_cell's_moment_μB": 5, "moment_on_the_guest_μB": 4.23, "highest_filled_orbital": {"eV": 0.59, "percent_on_the_guest": 35}, "lowest_empty_orbital": {"eV": 1.88, "percent_on_the_guest": 2}}}}, "DD-RSH-CAM": {"moments_and_shares": "Hirshfeld's and Voronoi's, in our DFT code", "nearest_atoms_of_the_replaced_atom_Å": {"Sb": [2.65, 2.65, 2.65, 2.65]}, "by_charge": {"0": {"nearest_atoms_Å": {"Sb": [2.68, 2.69, 2.72, 2.72]}, "guest_off_its_site_Å": 0.08, "largest_move_of_a_host_atom_Å": 0.14, "the_cell's_moment_μB": 3, "moment_on_the_guest_μB": 3.81, "highest_filled_orbital": {"eV": -0.16, "percent_on_the_guest": 2}, "lowest_empty_orbital": {"eV": 0.5, "percent_on_the_guest": 11}}, "-1": {"nearest_atoms_Å": {"Sb": [2.7, 2.7, 2.73, 2.73]}, "guest_off_its_site_Å": 0.04, "largest_move_of_a_host_atom_Å": 0.1, "the_cell's_moment_μB": 4, "moment_on_the_guest_μB": 3.89, "highest_filled_orbital": {"eV": -0.13, "percent_on_the_guest": 3}, "lowest_empty_orbital": {"eV": 1.57, "percent_on_the_guest": 44}}}}}, "structure": {"host": {"relaxed_in": "r²SCAN+rVV10", "relaxed_by": "our DFT code", "cell": {"a": 4.338, "c": 6.129}, "sites": [["Ga", "1a", 0, 0, 0], ["Al", "1c", 0.5, 0.5, 0.5], ["Sb", "2g", 0, 0.5, 0.2487]], "starting_structure": "an ordered model of a disordered alloy, made by putting other elements into a structure from the Materials Project or the Crystallography Open Database and relaxing it with the learned potential PET-OMat"}, "defect_in_r²SCAN+rVV10": {"supercell_vectors_Å": [[-4.338, -8.677, -6.129], [4.338, -8.677, 6.129], [-8.677, 4.338, 6.129]], "the_16_nearest_atoms_from_the_guest_by_charge_Å": {"0": [["Sb", 2.24, 0.0, -1.39], ["Sb", -2.25, 0.0, -1.39], ["Sb", -0.01, 2.13, 1.58], ["Sb", 0.0, -2.14, 1.58], ["Ga", 2.17, -2.15, -2.95], ["Ga", 2.18, 2.15, -2.95], ["Ga", -2.18, -2.15, -2.96], ["Ga", -2.18, 2.15, -2.96], ["Al", -0.02, 4.34, 0.07], ["Al", 0.02, -4.34, 0.06], ["Ga", 2.16, 2.17, 3.11], ["Ga", 2.16, -2.17, 3.11], ["Ga", -2.17, 2.16, 3.12], ["Ga", -2.16, -2.17, 3.12], ["Al", 4.43, -0.01, 0.07], ["Al", -4.43, 0.0, 0.08]], "-1": [["Sb", 0.01, -2.1, 1.62], ["Sb", 0.01, 2.11, 1.62], ["Sb", -2.18, -0.01, -1.53], ["Sb", 2.19, 0.0, -1.51], ["Al", 0.0, 4.26, 0.04], ["Al", 0.02, -4.26, 0.05], ["Ga", 2.2, 2.13, -3.05], ["Ga", -2.19, -2.16, -3.05], ["Ga", -2.2, 2.14, -3.05], ["Al", -4.33, -0.01, -0.01], ["Ga", 2.22, -2.15, -3.04], ["Al", 4.35, 0.01, 0.01], ["Ga", -2.15, 2.19, 3.11], ["Ga", -2.15, -2.19, 3.12], ["Ga", 2.17, 2.2, 3.11], ["Ga", 2.17, -2.2, 3.12]], "-2": [["Sb", 0.01, 2.16, 1.54], ["Sb", -2.15, -0.02, -1.55], ["Sb", 2.16, -0.01, -1.54], ["Sb", 0.0, -2.15, 1.55], ["Al", 0.01, -4.3, 0.05], ["Al", -0.02, 4.31, 0.04], ["Al", -4.31, -0.01, -0.06], ["Al", 4.32, 0.02, -0.02], ["Ga", -2.12, 2.2, 3.06], ["Ga", 2.2, 2.12, -3.07], ["Ga", -2.22, 2.12, -3.06], ["Ga", 2.22, -2.14, -3.06], ["Ga", -2.22, -2.15, -3.06], ["Ga", 2.13, -2.21, 3.08], ["Ga", -2.13, -2.21, 3.08], ["Ga", 2.13, 2.24, 3.08]]}}}, "notes": {"on all the methods": ["Charges from +3 to −3 were calculated, in a supercell of 48 atoms whose images lie 11.5 Å apart. There, at one mean-value k-point, away from Γ, VASP relaxed 59 defect structures with PBEsol, and then, with r²SCAN+rVV10, the best at each charge that the defect held. A relaxation stops, often at its first step in the second functional, once it is predicted to gain under 4 meV more in the first or 8 meV in the second (16 after its first step), and that gain is counted. One that runs out of steps may have up to 50 meV left. The size correction (after Kumagai and Oba) uses a static permittivity of 13.6. Of the structures in PBEsol, 24 began from random distortions, at charges of +1, 0, −1 and −2. Where PBEsol left other forms near the best there, the lowest few were relaxed in r²SCAN+rVV10 too. That stage found no clearly lower state that is counted.", "Only the nearest neighbours are listed, so longer bonds may be left out.", "Every value leaves out spin–orbit coupling, which in r²SCAN+rVV10 narrows the host's gap by 0.21 eV (28%).", "The host was relaxed with its symmetry kept. On a coarser k-mesh that both codes took, VASP's gap with the supercell's PAW files differs from our DFT code's in HSE06 by +0.032 eV (+2.9%), and in DD-RSH-CAM by +0.132 eV (+11.2%). The conduction-band bottom is set by our DFT code's gap, so depths below it from VASP's cells would change by as much against VASP's own.", "DD-RSH-CAM's share of exact exchange comes from the electronic permittivity in r²SCAN, and wasn't made self-consistent. Fitted to the screening in the random-phase approximation on r²SCAN's bands, its inverse range is 1.15 Å⁻¹.", "The search can still miss a lower structure. In 91 settled defects of a random sample, twelve further random starting structures at each charge that they held lowered the least energy at some Fermi level by over 0.1 eV in 11, in r²SCAN's first supercell. The median of those falls was 0.4 eV (17% of the gap), and the largest 1.9 eV. Counting unstable charges too, 27 of 424 states fell by over 0.1 eV. This record's values include no such further random structures.", "To scale any error here, 0.1 eV is 9.1% of this crystal's gap in HSE06. The tests and other runs of ours that the methods' notes cite mostly used earlier builds of the programs."], "on r²SCAN+rVV10": ["Aligned by the mean electrostatic potential, HSE06's valence-band top lies 0.23 eV below r²SCAN+rVV10's, and its conduction-band bottom 0.13 eV above r²SCAN+rVV10's, whose gap is 0.73 eV with the supercell's settings. Unless it is said below, a deep level stays put while those edges move, so its depth changes by that edge's shift.", "With r²SCAN+rVV10, VASP also relaxed the states that are stable or nearly so in a larger supercell, of 96 atoms whose images lie 15.0 Å apart, and corrected them likewise. That changed their energies by +0.08 eV at +1, +0.17 eV at 0, +0.14 eV at −1 and 0.00 eV at −2. In that cell they and the perfect crystal were last relaxed with four k-points in place of one, which by itself changed their energies by up to 0.08 eV, except that a state with a trapped or a widely spread carrier kept one, and takes that change from a state without it. The results include those changes, while the structures and the relaxation that follows a capture are the first cell's. Any other charge takes the change of the nearest one that was repeated. Counting from the valence-band top, the first cell alone gave (0/−1) at 0.63 eV. A still larger cell might move (−1/−2) and the formation energy by up to as much again, either way.", "At a charge of 0, with three unpaired electrons and 84% of the atoms' spin on one Cr, it has 4 Sb at 2.65 Å, where Al had 4 Sb at 2.66 Å. At a charge of −1, with four unpaired electrons and 89% of the atoms' spin on one Cr, it has 4 Sb at 2.66 Å, where Al had 4 Sb at 2.66 Å. At a charge of −2, with five unpaired electrons and 88% of the atoms' spin on one Cr, it has 4 Sb at 2.65 Å, where Al had 4 Sb at 2.66 Å.", "These energies put the crystal 4 meV per atom above its competing phases of other formulas, which is within the functional's error, so it is taken as level with them, which narrows the chemical potentials' range or fixes them.", "At a charge of −1 the defect can capture a hole from the valence-band top, which frees 0.60 eV. The atoms then move, by 3.3 amu^½ Å in mass-weighted distance, and give 0.08 eV to phonons, so the emission peaks at 0.52 eV. They relax too little within the cell for the phonons' energy to be told from noise, but by a classical estimate the band is 0.15 eV wide at half its height at 300 K. As it came, that energy is 17 meV, for a Huang–Rhys factor of 4.9, which is only for information. The two states' parabolas cross 0.82 eV up, which is the classical barrier to capture without light. Any error in HSE06's gap passes into these energies. This isn't the light of a transition within Cr's own d or f shells, which wasn't calculated. With so little relaxation the barrier can't be told from noise either. In our tests of an earlier version of this method in GaN, emission peaks were 0.15 to 0.9 eV too low, or 4 to 26% of its gap.", "Where Cr has a partly filled d or f shell, its levels are less sure, since r²SCAN misplaces such a shell. That near the conduction-band bottom, and at so high a charge, (−1/−2) may not lie in the gap at all, given the error of the correction for the cell's size.", "These further numbers aren't settled. A state at a charge of +1 isn't counted, since a carrier is too loosely held for this method to be trusted on its energy. If it is counted, then by r²SCAN+rVV10's own states, at +3, +1, 0, −1, −2 and −3, (+1/0) lies 0.01 eV above the valence-band top. A carrier in a wide orbital is counted from its band edge there, and moves with it from r²SCAN to HSE06. The energy of so spread a hole depends on the cell. At its one k-point, the perfect crystal's highest filled level lies 0.16 eV below the valence-band top.", "No formation energy is given at a charge of +3, where the spin that lay lowest in PBEsol had some of its charge in a band, so that the one that was kept may be an excited state.", "The level (−1/−2) lies inside r²SCAN's own conduction band, and would leave the gap if it moved with that edge to HSE06's.", "The chemical potentials rest on energies at 0 K in r²SCAN+rVV10, by our DFT code, of the elements, the host and any competing phases, each relaxed within its symmetry and searched for lower magnetic states in small cells. Those phases were picked from lists of known and predicted crystals by earlier calculations and learned potentials' estimates, so one may have been missed. Unmeasured cells that seem to be only the host with a little of the guest weren't counted.", "The formation energy depends only on the difference between the two chemical potentials, and other pairs may give the same."], "on HSE06": ["Our DFT code then relaxed the perfect cell and six of the defect's structures in HSE06, on the same lattice but without dispersion forces. The perfect cell's atoms moved by up to 0.01 Å, which gained 0.00 eV, and the defect's structures were given the same moves beforehand. The valence-band top and the gap of 1.09 eV are HSE06's by our DFT code for the crystal's own cell, whose atoms were relaxed likewise, but on a k-mesh and with its symmetry kept. That hardly changed the gap.", "At each structure's end our DFT code searched for a lower electronic state, with the net spin free. The atoms were held in that search, so it can miss a state that is lower only once they have moved. For the states that count it found none more than 0.03 eV lower.", "With r²SCAN+rVV10, VASP also relaxed the states that are stable or nearly so in a larger supercell, of 96 atoms whose images lie 15.0 Å apart, and corrected them likewise. That changed their energies by +0.08 eV at +1, +0.17 eV at 0, +0.14 eV at −1 and 0.00 eV at −2. In that cell they and the perfect crystal were last relaxed with four k-points in place of one, which by itself changed their energies by up to 0.08 eV, except that a state with a trapped or a widely spread carrier kept one, and takes that change from a state without it. HSE06 wasn't run in that cell, and its energies at those charges are given the same changes. A still larger cell might move a level by up to as much again, either way. Any other charge takes the change of the nearest one that was repeated.", "As the Fermi level rises through the gap, the defect's charge goes from +1 to 0, then −1, then −2. (+1/0) lies 0.02 eV above the valence-band top and 1.07 eV below the conduction-band bottom. (0/−1) lies 0.39 eV above the valence-band top and 0.70 eV below the conduction-band bottom. (−1/−2) lies 1.04 eV above the valence-band top and 0.05 eV below the conduction-band bottom.", "Counting from the valence-band top, the study from r²SCAN+rVV10's energies, in the same gap, has (0/−1) at 0.60 eV; (−1/−2) at 1.09 eV.", "At a charge of +1, with two unpaired electrons and 69% of the atoms' spin on one Cr, it has 4 Sb at 2.67 Å, where Al had 4 Sb at 2.66 Å. At a charge of 0, with three unpaired electrons and 84% of the atoms' spin on one Cr, it has 4 Sb at 2.66 to 2.69 Å, where Al had 4 Sb at 2.66 Å. At a charge of −1, with four unpaired electrons and 92% of the atoms' spin on one Cr, it has 4 Sb at 2.68 Å, where Al had 4 Sb at 2.66 Å. At a charge of −2, with five unpaired electrons and 85% of the atoms' spin on one Cr, it has 4 Sb at 2.67 Å, where Al had 4 Sb at 2.66 Å.", "In HSE06 some of the charge is in a band at a charge of +3, so that state is left out.", "The defect's own relaxation in HSE06 gained 0.02 eV at +1, 0.01 eV at 0, 0.01 eV at −1 and 0.01 eV at −2.", "At a charge of 0 the defect can capture an electron from the conduction-band bottom, which frees 0.70 eV. The atoms then move, by 3.5 amu^½ Å in mass-weighted distance, and give 0.14 eV to phonons, so the emission peaks at 0.57 eV. By the forces that set off that motion, the phonons' mean energy is 17 meV, and so the Huang–Rhys factor is 7.9. That makes the band 0.11 eV wide at half its height in the cold, and 0.20 eV at 300 K. The two states' parabolas cross 0.59 eV up, which is the classical barrier to capture without light. Any error in HSE06's gap passes into these energies. Stiff modes rule the phonons' mean energy, so the Huang–Rhys factor is a lower bound. This isn't the light of a transition within Cr's own d or f shells, which wasn't calculated. This hybrid's light, as it's calculated here, wasn't checked against measurement.", "Where Cr has a partly filled d or f shell, its levels are less sure, since its starting structures and spins come from semilocal functionals, and a hybrid too can misplace such a shell. That near the conduction-band bottom, and at so high a charge, (−1/−2) may not lie in the gap at all, given the error of the correction for the cell's size.", "The level (+1/0) lies so near the valence-band top that the charge +1 may not be stable."], "on DD-RSH-CAM": ["Our DFT code then relaxed the perfect cell and six of the defect's structures in DD-RSH-CAM, on the same lattice but without dispersion forces. The perfect cell's atoms moved by up to 0.02 Å, which gained 0.02 eV, and the defect's structures were given the same moves beforehand. The valence-band top and the gap of 1.16 eV are DD-RSH-CAM's by our DFT code for the crystal's own cell, whose atoms were relaxed likewise, but on a k-mesh and with its symmetry kept. That narrowed the gap by 0.01 eV. DD-RSH-CAM's share of exact exchange falls from 100% at short range to 8% at long range, which is the inverse of the crystal's electronic permittivity, and is half way between at 0.4 Å.", "A carrier is widely spread in the hybrid. In so small a cell such a hole's exchange with itself and the size correction tend to make its level too deep, and it may really be shallow.", "At each structure's end our DFT code searched for a lower electronic state, with the net spin free. The atoms were held in that search, so it can miss a state that is lower only once they have moved. At a charge of +3 it found a state 2.95 eV lower, with a net moment of 2.0 μB, which isn't counted, since a carrier is in a band or a wide orbital there, which gains too much by exchange with itself in so small a cell.", "With r²SCAN+rVV10, VASP also relaxed the states that are stable or nearly so in a larger supercell, of 96 atoms whose images lie 15.0 Å apart, and corrected them likewise. That changed their energies by +0.08 eV at +1, +0.17 eV at 0, +0.14 eV at −1 and 0.00 eV at −2. In that cell they and the perfect crystal were last relaxed with four k-points in place of one, which by itself changed their energies by up to 0.08 eV, except that a state with a trapped or a widely spread carrier kept one, and takes that change from a state without it. DD-RSH-CAM wasn't run in that cell, and its energies at those charges are given the same changes. A still larger cell might move a level by up to as much again, either way. Any other charge takes the change of the nearest one that was repeated.", "As the Fermi level rises through the gap, the defect's charge goes from 0 to −1. (0/−1) lies 0.29 eV above the valence-band top and 0.87 eV below the conduction-band bottom. No positive state was found to be stable in the gap (though the crossing (+1/0) lies only 0.05 eV inside the valence band).", "Counting from the valence-band top, the study from r²SCAN+rVV10's energies, in HSE06's gap of 1.1 eV, has (0/−1) at 0.60 eV; (−1/−2) at 1.09 eV. That puts (0/−1) 0.49 eV and (−1/−2) 0.01 eV below HSE06's conduction-band bottom.", "At a charge of 0, with three unpaired electrons and 82% of the atoms' spin on one Cr, it has 4 Sb at 2.68 to 2.72 Å, where Al had 4 Sb at 2.65 Å. At a charge of −1, with four unpaired electrons and 95% of the atoms' spin on one Cr, it has 4 Sb at 2.70 to 2.73 Å, where Al had 4 Sb at 2.65 Å.", "The defect's own relaxation in DD-RSH-CAM gained 0.47 eV at +3, 0.09 eV at +1, 0.07 eV at 0, 0.06 eV at −1 and 0.03 eV at −2. At a charge of 0 a carrier has a wide orbital, which in so small a cell gains up to 0.14 eV too much by exchange with itself, so it may be bound that much less.", "The following capture's numbers are only for information, and aren't settled, since a carrier has a wide orbital, which so small a cell confines. At a charge of 0 the defect can capture an electron from the conduction-band bottom, which frees 0.87 eV. The atoms then move, by 3.6 amu^½ Å in mass-weighted distance, and give 0.13 eV to phonons, so the emission peaks at 0.74 eV. By the forces that set off that motion, the phonons' mean energy is 19 meV, and so the Huang–Rhys factor is 6.8. That makes the band 0.12 eV wide at half its height in the cold, and 0.20 eV at 300 K. The two states' parabolas cross 1.0 eV up, which is the classical barrier to capture without light. Any error in DD-RSH-CAM's gap passes into these energies.", "Where Cr has a partly filled d or f shell, its levels are less sure, since its starting structures and spins come from semilocal functionals, and a hybrid too can misplace such a shell."]}, "run_times": ["HSE06 single point, with a search for lower states, in our DFT code, 2 runs (48 atoms): 224 to 1,060 s each on 8 vCPUs (AMD EPYC, Intel Xeon).", "HSE06 relaxation, with a search for lower states, in our DFT code, 7 runs (48 atoms): 397 to 1,934 s each on 8 vCPUs (AMD EPYC, Intel Xeon).", "HSE06 band edges of the host in our DFT code, 2 runs (4 atoms): 9 to 11 s each on 16 vCPUs (AMD EPYC).", "HSE06 relaxation of the host's own cell in our DFT code (4 atoms): 20 s on 8 vCPUs (Intel Xeon).", "DD-RSH-CAM single point, with a search for lower states, in our DFT code, 2 runs (48 atoms): 309 to 1,089 s each on 8 vCPUs (AMD EPYC).", "DD-RSH-CAM relaxation, with a search for lower states, in our DFT code, 7 runs (48 atoms): 219 to 3,338 s each on 8 vCPUs (AMD EPYC, Intel Xeon).", "DD-RSH-CAM band edges of the host in our DFT code, 2 runs (4 atoms): 13 to 17 s each on 16 vCPUs (AMD EPYC).", "DD-RSH-CAM relaxation of the host's own cell in our DFT code (4 atoms): 11 s on 8 vCPUs (AMD EPYC).", "HSE06 single point of a reference in our DFT code, 2 runs (1 to 2 atoms): 7 to 29 s each on 8 vCPUs (AMD EPYC).", "r²SCAN+rVV10 single point, with a search for lower states, in our DFT code, 4 runs (48 atoms): 53 to 138 s each on 8 vCPUs (AMD EPYC).", "r²SCAN+rVV10 single point of a reference in our DFT code, 2 runs (1 to 2 atoms): 6 s each on 8 vCPUs (AMD EPYC, Intel Xeon)."]}